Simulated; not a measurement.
{"conductor": "IrAl (CsCl type)", "space_group": "Pm-3m (221)", "shape": "a free-standing wire along [100]", "atoms_in_the_bare_cut's_repeat": "Al8Ir8", "nominal_diameter_nm_at_r²SCAN's_lattice": 0.96, "series": ["The wires of IrAl (CsCl type) along [100]"], "about": "The ballistic conductance counts the channels that are open along the current, with the atoms at rest. It's the most that this perfect periodic structure could pass, with ideal contacts, and isn't a resistivity: a real line conducts far less once it's longer than a mean free path, and roughness can scatter its surface's states most.", "method": "Plane-wave PAW DFT in VASP, in r²SCAN, PBEsol, RPBE and PBEsol+SOC, at 450 eV, with the datasets Al and Ir, about 11 Å of vacuum and no dipole correction. The structure is r²SCAN's, and in PBEsol and RPBE it's scaled evenly to that method's own bulk volume, without being relaxed again. PBEsol+SOC adds spin–orbit coupling to PBEsol's converged potential, without further self-consistency. The self-consistent run, which gives the work function, has a Gaussian smearing of 0.06 eV, and k-points that span 60 Å or more. In its fixed potential we took the bands and their slopes at 66 k-points in r²SCAN, on a mesh that is 4 times as fine near the Fermi level. Our own script then continued each level linearly across its cell of that mesh, found the chemical potential at 300 K, and averaged the number of open channels over the electrons' energies. The bulk's values are calculated likewise, along the same direction. The nominal diameter and cross-section are those of a cylinder that holds the conductor's atoms at the bulk's mean volume for an atom. The excess energy is at 0 K, over as much of the bulk crystal as its atoms make. 1 fΩ m² is 10⁻¹⁵ Ω m², and one quantum is 77.5 µS.", "structure_found_by": "Of the round cuts of about this diameter through the crystal, we took the one that breaks the fewest bonds for its girth and keeps near the formula, by a count of bonds and not by DFT. It keeps r²SCAN's bulk lattice along its axis, in the shortest repeat. PBEsol relaxed all its atoms, both as cut and from a shaken start with no symmetry. The shaken one ended no lower, to within 6 meV, so r²SCAN then relaxed the other. Longer repeats and other packings weren't searched, so it needn't be the lowest form, and a real wire might reconstruct or break up. r²SCAN's relaxation has 0.1 eV of smearing, and k-points that span 40 Å or more. With those it also tried a start with parallel moments and one with mixed signs. No moment of 0.1 μB stayed that lowers the cell by 3 meV, so the final runs start with no spin. r²SCAN was also searched again with its final run's settings, from parallel and mixed moments, and the lowest settled state is taken if it's over 3 meV lower, in that method alone and with no further relaxation.", "tests": "Our sums gave free electrons' exact conductance within 1% in one, two and three dimensions, but they can miscount at a node or a small gap, usually upwards, unless the mesh there is very fine. Several metals' bulk conductances are within about 1% of those that a second code, our DFT code, gave by another method, and CoSi's and CuAl2's within 3%. A finer mesh moved most tested bulks' by at most about 1%. In six wires, of Cu, Ru, Mo, NiAl, CoSi and NbAs, a cutoff of 600 eV, 5 Å more vacuum or denser k-points in the self-consistent run moved r²SCAN's conductance by at most 1.3%, its excess energy by 0.2% and its work function by 0.09 eV (2%). Two other settings matter more. ", "lab_check": "The conductance hasn't been checked against measurements. The work functions missed our check, on 24 clean faces of ten elements, in films of 1.5 nm or more, against Derry, Kern and Worth's recommended values (as arXiv:1902.07811 quotes them). On average r²SCAN's were 0.28 eV (5.9%) off, PBEsol's 0.20 eV (4.2%) and RPBE's 0.41 eV (8.7%), mostly too low, where our mark was 5%. Their changes between faces were 38 to 43% off, against a mark of 35%, though about 89% had the right sign.", "results": {"r²SCAN": {"ballistic_conductance_along": {"[100]": {"in_quanta_of_2e2_over_h": 7.65, "per_area_of_the_cross_section_per_fOhm_m2": 0.826, "the_bulk's_per_fOhm_m2": 0.322, "over_the_bulk's": 2.56, "quanta_with_the_chemical_potential_shifted_by_eV": {"-0.2": 8.98, "-0.1": 8.78, "+0.1": 6.42, "+0.2": 5.71}, "conductivity_over_the_bulk's_if_all_states_had_one_lifetime": 2.22}}, "density_of_states_at_the_chemical_potential_per_eV_and_atom_of_the_conductor": 0.376, "the_bulk's_density_of_states": 0.181, "work_function_eV": 4.58, "excess_energy_eV_per_atom": 0.885, "excess_energy_per_nominal_surface_J_m2": 2.52}, "PBEsol": {"lengths_scaled_by": 0.9989, "ballistic_conductance_along": {"[100]": {"in_quanta_of_2e2_over_h": 8.16, "per_area_of_the_cross_section_per_fOhm_m2": 0.883, "the_bulk's_per_fOhm_m2": 0.343, "over_the_bulk's": 2.58, "quanta_with_the_chemical_potential_shifted_by_eV": {"-0.2": 9.03, "-0.1": 8.93, "+0.1": 6.84, "+0.2": 6.84}, "conductivity_over_the_bulk's_if_all_states_had_one_lifetime": 2.07}}, "density_of_states_at_the_chemical_potential_per_eV_and_atom_of_the_conductor": 0.422, "the_bulk's_density_of_states": 0.194, "work_function_eV": 4.62, "excess_energy_eV_per_atom": 0.912, "excess_energy_per_nominal_surface_J_m2": 2.61}, "RPBE": {"lengths_scaled_by": 1.0122, "ballistic_conductance_along": {"[100]": {"in_quanta_of_2e2_over_h": 7.95, "per_area_of_the_cross_section_per_fOhm_m2": 0.839, "the_bulk's_per_fOhm_m2": 0.345, "over_the_bulk's": 2.43, "quanta_with_the_chemical_potential_shifted_by_eV": {"-0.2": 8.97, "-0.1": 8.89, "+0.1": 6.65, "+0.2": 6.69}, "conductivity_over_the_bulk's_if_all_states_had_one_lifetime": 1.97}}, "density_of_states_at_the_chemical_potential_per_eV_and_atom_of_the_conductor": 0.428, "the_bulk's_density_of_states": 0.21, "work_function_eV": 4.44, "excess_energy_eV_per_atom": 0.75, "excess_energy_per_nominal_surface_J_m2": 2.09}, "PBEsol+SOC": {"lengths_scaled_by": 0.9989, "ballistic_conductance_along": {"[100]": {"in_quanta_of_2e2_over_h": 7.02, "per_area_of_the_cross_section_per_fOhm_m2": 0.76, "the_bulk's_per_fOhm_m2": 0.326, "over_the_bulk's": 2.33, "quanta_with_the_chemical_potential_shifted_by_eV": {"-0.2": 8.98, "-0.1": 7.99, "+0.1": 6.58, "+0.2": 7.0}, "conductivity_over_the_bulk's_if_all_states_had_one_lifetime": 1.76}}, "density_of_states_at_the_chemical_potential_per_eV_and_atom_of_the_conductor": 0.408, "the_bulk's_density_of_states": 0.198}}, "agreement_on_the_conductance_per_area": {"[100]": {"range_across_methods_as_percent_of_their_mean": 15, "it_is": "above the bulk's in every method"}}, "inside_the_wire": {"about": "In r²SCAN. The shares of the conductance along [100] weigh each state by its projections on the atoms' spheres, which favour d orbitals.", "a_bond_joins_atoms_of_the_ideal_cut_within_A": 3.11, "percent_of_the_bulk's_bonds_lost": 27, "mean_change_in_a_bond's_length_percent": -1.2, "widest_distance_across_between_nuclei_A": 8.5, "percent_of_atoms_that_lost_a_bond": 75, "percent_of_the_conductance_on_those": 79}, "structure_in_r²SCAN": {"repeat_A": [[2.994, 0.0, 0.0]], "currents'_directions": {"[100]": [1.0, 0.0, 0.0]}, "atoms_A": [["Ir", 0.0, 5.0, 7.204], ["Al", 1.497, 6.497, 8.66], ["Al", 1.497, 3.503, 8.66], ["Ir", 0.0, 5.0, 10.117], ["Al", 1.497, 6.557, 5.62], ["Al", 1.497, 3.443, 5.62], ["Ir", 0.0, 7.892, 7.131], ["Ir", 0.0, 2.108, 7.131], ["Ir", 0.0, 7.892, 10.189], ["Ir", 0.0, 2.108, 10.189], ["Al", 1.497, 6.557, 11.701], ["Al", 1.497, 3.443, 11.701], ["Ir", 0.0, 5.0, 4.393], ["Al", 1.497, 9.229, 8.66], ["Al", 1.497, 0.771, 8.66], ["Ir", 0.0, 5.0, 12.927]]}, "run_times": ["r²SCAN relaxation of a bulk crystal, in VASP, 2 runs (2 atoms): 14 to 30 s each on 16 vCPUs (AMD EPYC, Intel Xeon).", "r²SCAN bands of a bulk crystal, in VASP (2 atoms): 259 s on 16 vCPUs (AMD EPYC).", "PBEsol relaxation of a bulk crystal, in VASP, 2 runs (2 atoms): 6 to 9 s each on 16 vCPUs (AMD EPYC, Intel Xeon).", "PBEsol bands of a bulk crystal, in VASP (2 atoms): 107 s on 16 vCPUs (AMD EPYC).", "RPBE relaxation of a bulk crystal, in VASP, 2 runs (2 atoms): 5 to 11 s each on 16 vCPUs (Intel Xeon).", "RPBE bands of a bulk crystal, in VASP (2 atoms): 81 s on 16 vCPUs (AMD EPYC).", "PBEsol bands with spin–orbit coupling of a bulk crystal, in VASP (2 atoms): 202 s on 16 vCPUs (Intel Xeon).", "PBEsol relaxation of a wire, in VASP, 2 runs (16 atoms): 128 to 148 s each on 32 vCPUs (AMD EPYC).", "r²SCAN relaxation of a wire, in VASP (16 atoms): 179 s on 32 vCPUs (Intel Xeon).", "r²SCAN single point of a wire, in VASP, 4 runs (16 atoms): 174 to 531 s each on 32 vCPUs (AMD EPYC, Intel Xeon).", "r²SCAN bands of a wire, in VASP (16 atoms): 534 s on 32 vCPUs (AMD EPYC).", "r²SCAN single point of a bulk crystal, in VASP (2 atoms): 49 s on 16 vCPUs (Intel Xeon).", "PBEsol bands of a wire, in VASP (16 atoms): 390 s on 32 vCPUs (AMD EPYC).", "PBEsol single point of a bulk crystal, in VASP (2 atoms): 24 s on 16 vCPUs (Intel Xeon).", "RPBE bands of a wire, in VASP (16 atoms): 207 s on 32 vCPUs (Intel Xeon).", "RPBE single point of a bulk crystal, in VASP (2 atoms): 24 s on 16 vCPUs (Intel Xeon).", "PBEsol bands with spin–orbit coupling of a wire, in VASP (16 atoms): 1,017 s on 32 vCPUs (AMD EPYC)."]}